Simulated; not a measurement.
{"step": "SiH2SiH2* → 2 SiH2*", "face": "TiSi(210)", "about": "Part of a network of reactions for the thermal atomic layer deposition of TiSi on itself. The slab was cut from the crystal at rev-vdW-DF2's lattice (a = 6.520, b = 3.632, c = 4.994 Å), and is 8.2 Å thick, with its lowest 56% of atoms held and Si outermost. In rev-vdW-DF2 it had the lowest surface energy of 38 endings of 9 low-index faces that aren't polar, each in its smallest cell, at chemical potentials midway between those of the film's equilibria with its two neighbouring solids. In rev-vdW-DF2's tests of this slab with Cl, CO and an adatom, a finer k-mesh than the energies' moved an energy of adsorption by up to 0.005 eV (0.3%), a wider cell (where the site was the same) by 0.006 eV (0.4%), and more held layers by 0.03 eV (1.6%), where the percentages are of those energies' mean size.", "method": "Plane-wave PAW DFT in our DFT code. rev-vdW-DF2 made the structures and vibrations, from starts that learned potentials proposed, and r²SCAN+rVV10, optB88-vdW and RPBE are single points on those structures. optB88-vdW is close kin to rev-vdW-DF2, so their agreement shows little, and RPBE has no dispersion, so it binds large fragments too weakly. A star marks what is adsorbed. Each fragment is alone in its cell on a clean face, where a film that grows is crowded and rough. Energies are electronic, with no zero-point energy unless they say so. The slab is Ti32Si32, with its lowest 36 atoms held, in a cell of 0.97 nm² by 25 Å, with a dipole correction. Its k-mesh is 2×2 shifted for structures and 3×3 shifted for energies, which are extrapolated from a Gaussian smearing of 0.2 eV. Each energy had a search for lower electronic states. rev-vdW-DF2's also tested for a magnet, and the other methods have spin only where it found one. Wavenumbers are with the slab held still, so by the reduced mass the stretch of a bond to one of its atoms is too low, by up to about half where that atom is much the lighter. Reactants and products are each at their lowest found, and apart, from runs that aren't among those timed here. Atoms count as bonded within 1.22 times the sum of their covalent radii plus 0.1 Å, and hollows of different stacking aren't told apart.", "search": "The learned potential PET-MAD began 18 scans and 40 guesses with the bonds half made, and refined the lowest, which it also tried at 24 other places. Another learned potential climbed from 32 copies of the lowest tops. DFT tried 3 of the lowest paths, and a lower one may exist. Moves between sites and conformers are taken to be faster than the step. One calculator jumped between all these structures, which is the likely cause of any warning on its trajectory's energy.", "known_errors": ["Against 15 barriers of small molecules on Ru, Rh, Ir and NiAl, derived from measurements (three are those of functionals that match molecular beams, one of them RPBE), the mean absolute error was 0.41 eV (46% of the mean size) in rev-vdW-DF2, 0.50 (55%) in r²SCAN+rVV10, 0.35 (39%) in optB88-vdW and 0.16 (18%) in RPBE. On average rev-vdW-DF2 put the 7 from the gas 0.56 eV (77%) too low, the 5 splittings on the surface 0.29 eV (31%) too low and the 3 recombinations 0.28 eV (22%) too high. In rev-vdW-DF2, 29 differences between them of over 0.2 eV (0.87 on average) were 58% off, and 86% had the right sign. So rev-vdW-DF2 missed our pass mark (0.2 eV and 25%, with differences under 50% off and 85% right in sign). RPBE met it. Trends between faces are barely tested. No measured case had a halogen, a precursor or a large ligand, or was on Mo or a silicide.", "A random 162 steps were searched again on PET-MAD alone, about three times as hard and from another seed. In rev-vdW-DF2 its top was over 0.1 eV lower (about 14% of a typical barrier) in 24, and that much higher in 11. Only 10 of the lower ones were converged saddles that lead to the products, and those were at most 0.5 eV lower.", "As a test of the program alone, VASP made r²SCAN+rVV10 single points on the same structures for 1099 steps of smaller fragments without spin. Its barriers differed from our DFT code's by a mean 0.004 eV (0.6% of their mean size), and by at most 0.03."], "outcome": "The top is a saddle that was converged on DFT's forces, with a negative curvature along its mode. DFT relaxations from its two sides gave the structures before and after it. Those could stop at 0.05 eV/Å, so either may be a shelf and no true minimum.", "top_above_the_reactants_eV": {"rev-vdW-DF2": 0.79, "r²SCAN+rVV10": 0.95, "optB88-vdW": 0.79, "RPBE": 0.87, "range": "0.16 eV, 19% of their mean size (0.16 eV without RPBE)"}, "reaction_energy_eV": {"rev-vdW-DF2": 0.38, "r²SCAN+rVV10": 0.46, "optB88-vdW": 0.36, "RPBE": 0.41, "range": "0.10 eV, 25% of their mean size (0.10 eV without RPBE)", "signs": "agree"}, "rates": {"about": "By transition-state theory, at kT/h over the highest in free energy of the top and the two sides, with no tunnelling, diffusion or count of equivalent paths. Where two fragments meet, a constant is per site, and is to be multiplied by both coverages. The adsorbate's atoms vibrate harmonically on a rigid slab, with imaginary modes and those under 50 cm⁻¹ raised to that, which understates the entropy of what is loosely bound.", "°C": [200, 300, 400], "forward": {"rev-vdW-DF2_zero_point_change_to_the_top_eV": -0.04, "rev-vdW-DF2_prefactor_over_the_top_at_300_°C_per_s": "9.4e+12", "log10_rate_constant_per_s": {"rev-vdW-DF2": [4.9, 6.3, 7.4], "r²SCAN+rVV10": [3.3, 5.0, 6.2], "optB88-vdW": [4.9, 6.3, 7.4], "RPBE": [4.1, 5.6, 6.8], "range": [1.6, 1.3, 1.2], "range_without_RPBE": [1.6, 1.3, 1.2]}}, "backward": {"rev-vdW-DF2_zero_point_change_to_the_top_eV": -0.02, "rev-vdW-DF2_prefactor_over_the_top_at_300_°C_per_s": "6.3e+12", "log10_rate_constant_per_s": {"rev-vdW-DF2": [8.6, 9.4, 9.9], "r²SCAN+rVV10": [7.8, 8.7, 9.3], "optB88-vdW": [8.4, 9.2, 9.8], "RPBE": [8.1, 9.0, 9.6], "range": [0.8, 0.7, 0.6], "range_without_RPBE": [0.8, 0.7, 0.6]}}}, "in_rev-vdW-DF2": {"apart": {"SiH2SiH2*": "Si to 1 Si and 2 Ti (×2); H to 1 Ti (×2)", "SiH2*": "Si to 1 Si and 2 Ti; H to 1 Ti"}, "along_the_path": {"before": {"eV_against_the_top_on_the_structures_mesh": -0.16, "parting_Si1–Si4_Å": 2.6, "bonded": "Si to 1 Si and 3 Ti; Si to 1 Si and 2 Ti; H to 1 Ti"}, "top": {"eV_against_the_top_on_the_structures_mesh": 0.0, "parting_Si1–Si4_Å": 3.53, "bonded": "Si to 2 Si and 2 Ti; H to 1 Ti (×2); Si to 1 Si and 2 Ti"}, "after": {"eV_against_the_top_on_the_structures_mesh": -0.1, "parting_Si1–Si4_Å": 4.37, "bonded": "Si to 1 Si and 2 Ti (×2); H to 1 Ti (×2)"}}, "at_the_top": {"bonds_to_the_slab_Å": {"Si1–Ti(s)": [2.42, 2.76], "Si1–Si(s)": [2.69, 2.86], "H3–Ti(s)": [1.93], "Si4–Si(s)": [2.41], "Si4–Ti(s)": [2.51, 2.75], "H5–Ti(s)": [1.95]}, "own_bonds_Å": {"Si1–H2": 1.5, "Si1–H3": 1.61, "Si4–H5": 1.59, "Si4–H6": 1.51}, "bader_charge_e": -0.77, "bader_charges_e": {"Si1": 0.9, "H2": -0.61, "H3": -0.66, "Si4": 0.87, "H5": -0.65, "H6": -0.61}, "work_function_eV": {"clean": 4.59, "with_it": 4.55}, "d_band_centre_of_the_bonded_atoms_when_clean_eV": 1.05, "largest_move_of_a_slab_atom_Å": 0.22, "wavenumbers_cm-1": "37 148 165 197 281 299 339 428 496 515 566 581 1196 1250 1547 1597 2065 2069", "structure_Å": "Si1 0.00 0.00 1.28; H2 0.17 -0.19 2.76; H3 -1.42 0.74 1.47; Si4 -1.17 -3.32 1.53; H5 -2.69 -3.02 1.18; H6 -1.43 -3.88 2.90; Si(s) -1.19 -1.10 -0.86; Ti(s) 1.15 0.10 -0.85; Ti(s) -1.75 1.42 -0.31; Si(s) 0.54 2.51 0.02; Ti(s) -2.67 -3.18 -0.77; Ti(s) 0.50 -2.91 -0.30; Si(s) -1.06 -5.17 -0.01"}}, "doubts": ["Some of these results are doubtful; see the notes after them."], "notes_on_the_results": {"doubts": ["On a rigid slab the saddle has no imaginary mode, so its lowest one is left out of the rates."]}, "run_times": ["a search for a fragment's poses with the learned potential PET-MAD (70 atoms): 132 s on 16 vCPUs (AMD EPYC).", "a search for a step's saddles with the learned potential PET-MAD (70 atoms): 575 s on 16 vCPUs (AMD EPYC).", "rev-vdW-DF2 search for a saddle and its ends in our DFT code, with the learned potential PET-MAD choosing the steps (70 atoms): 705 s on 16 vCPUs (Intel Xeon).", "rev-vdW-DF2 relaxation of a slab in our DFT code (64 atoms): 52 s on 16 vCPUs (Intel Xeon).", "rev-vdW-DF2 single point on a slab in our DFT code, with a search for lower electronic states, 3 runs (64 to 70 atoms): 60 to 227 s each on 16 vCPUs (AMD EPYC, Intel Xeon).", "r²SCAN+rVV10 single point on a slab in our DFT code, with a search for lower electronic states, 2 runs (64 to 70 atoms): 193 to 346 s each on 16 vCPUs (Intel Xeon).", "optB88-vdW single point on a slab in our DFT code, with a search for lower electronic states, 2 runs (64 to 70 atoms): 37 to 72 s each on 16 vCPUs (AMD EPYC, Intel Xeon).", "RPBE single point on a slab in our DFT code, with a search for lower electronic states, 2 runs (64 to 70 atoms): 25 to 32 s each on 16 vCPUs (AMD EPYC, Intel Xeon).", "searches for saddles and their ends with a learned potential, and not DFT (70 atoms): 17 s on one shared H100.", "rev-vdW-DF2 force constants of an adsorbate by finite differences in our DFT code (70 atoms): 600 s on 16 vCPUs (Intel Xeon)."]}